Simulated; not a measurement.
{"formula": "ScBC", "space_group": "Immm", "property": "relaxed structure and formation energy", "method": {"name": "r²SCAN", "program": "dft", "known_error": "On alloys and other crystals with few anions or none in our tests, it missed measured formation enthalpies by 0.05 eV per atom and volumes by 1.5% on average. Its competing phases and elements may have used any of our builds. Put on one zero, their energies agreed within 0.13 meV per atom in nine of ten, but about one magnetic run in fifty ended in another state."}, "notes": ["A learned potential took the relaxation's first steps, and DFT finished it. No distortion of lower symmetry was looked for, except any that an order of spins or orbitals brings, so the crystal may be unstable against one.", "The hull is built from a list of measured and predicted phases of these elements, in the same method. Most of those were relaxed by a learned potential and then loosely by DFT, which in a few left the potential's cell as it was.", "In our tests the cohesive energies of 22 transition metals missed by 0.4 eV per atom on average, and a compound carries its elements' errors in proportion.", "The states at the Fermi level are averaged over about 0.1 eV.", "The formation energy is relative to hcp Sc (ferromagnetic in r²SCAN, unlike the real metal; the moments lower that metal by about 40 meV per Sc atom), α-rhombohedral B and graphite."], "structure": {"cell": {"a": 2.91, "b": 5.058, "c": 7.344}, "sites": [["Sc", "4i", 0, 0, 0.252], ["B", "4g", 0, 0.3238, 0], ["C", "4h", 0, 0.3432, 0.5]], "relaxed_in": "r²SCAN", "before_relaxation": {"source": "a calculated one from the Alexandria database", "space_group": "Immm", "cell": {"a": 2.917, "b": 5.071, "c": 7.355}, "sites": [["Sc", "4i", 0, 0, 0.2518], ["B", "4g", 0, 0.3235, 0], ["C", "4h", 0, 0.3436, 0.5]]}}, "values": {"formation_energy_eV_per_atom": -0.582, "energy_above_hull_meV_per_atom": 123, "cohesive_energy_eV_per_atom": 6.53, "band_gap_eV": 0.0, "states_at_fermi_level_per_eV_per_atom": 0.11, "unenhanced_sommerfeld_coefficient_mJ_per_K2_per_mol_of_atoms": 0.25, "density_g_per_cm3": 4.17, "volume_Å3_per_atom": 9.01, "magnetic_order": "none", "dimensions_of_bonding": 3, "is_polar": false, "nearest_neighbours_Å": {"C–C": 1.59, "B–C": 1.68, "Sc–B": 2.47}, "neighbours": {"Sc": "6 B (2 at 2.47 and 4 at 2.50 Å), 6 C (4 at 2.48 and 2 at 2.52 Å) and 8 Sc (6 at 2.91 to 2.92 and 2 at 3.64 to 3.70 Å)", "B": "2 C at 1.68 Å, 1 B at 1.78 Å and 6 Sc (2 at 2.47 and 4 at 2.50 Å)", "C": "1 C at 1.59 Å, 2 B at 1.68 Å and 6 Sc (4 at 2.48 and 2 at 2.52 Å)"}, "lowest_mixture_of_other_formulas": [{"formula": "Sc2B3C", "space_group": "Fmmm", "share_of_atoms": 0.5, "formation_energy_eV_per_atom": -0.821, "structure_is_from": "our own calculations"}, {"formula": "Sc2BC2", "space_group": "I4/mmm", "share_of_atoms": 0.417, "formation_energy_eV_per_atom": -0.705, "structure_is_from": "the Materials Project"}, {"formula": "C", "share_of_atoms": 0.083}], "energy_above_that_mixture_meV_per_atom": 123}, "notes_on_the_results": {"notes": ["Through its 6 C, Sc shares a face with 1 Sc, edges with 9 Sc, and corners with 8 Sc (Sc–C–Sc 139°). That count leaves out B.", "Another structure of this formula, one from the Materials Project in space group P6_3/mmc, lies 78 meV per atom below the crystal. That structure has a formation energy of −0.659 eV per atom and 8.9 Å³ per atom, and is listed with 6 atoms in its primitive cell. On its own mesh of k-points, that structure's gap is zero in r²SCAN.", "No lower state came from starting with parallel spins.", "Its electrons could fill whole bands, but these overlap the next by at least 1.06 eV."]}, "run_times": {"relaxation_and_ground_state": ["The learned potential PET-MAD, first guess at the structure, which DFT may not use (6 atoms): 10 s on 4 vCPUs (AMD EPYC).", "r²SCAN single point, 5 runs (6 atoms): from 7 s (576 k-points, light settings) to 13 s (1,728 k-points) on 4 vCPUs (Intel Xeon), summing to 50 s.", "r²SCAN relaxation (6 atoms, 720 k-points, 7 steps): 18 s on 4 vCPUs (Intel Xeon).", "r²SCAN relaxation (6 atoms, 1,728 k-points, 4 steps): 12 s on 16 vCPUs (Intel Xeon).", "r²SCAN single point with band energies (6 atoms, 864 k-points, bands at 645 k-points): 7 s on 16 vCPUs (Intel Xeon).", "Together these used 10 vCPU-minutes."]}}